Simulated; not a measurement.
{"step": "H in the O vacancy + H on a nearby anion → the vacancy + H₂, in a cell of charge +2", "site": "a vacancy of O", "place": "6.5 Å into the amorphous In₂O₃ from interface 1, amorphous In₂O₃ under amorphous HfO₂", "stack": "amorphous HfO₂ on amorphous In₂O₃", "series": ["the reactions of one O vacancy (at O86, a vacancy of O) in a stack of amorphous HfO₂ on amorphous In₂O₃, by the reagent", "the step H in the O vacancy + H on a nearby anion → the vacancy + H₂, in a cell of charge +2, at the O vacancy of amorphous In₂O₃ in a stack of amorphous HfO₂ on amorphous In₂O₃, by its depth at interface 1, amorphous In₂O₃ under amorphous HfO₂"], "model": "The clean cell has 250 atoms and is 11.0 × 11.0 Å in the plane. It repeats 14 Å of amorphous In₂O₃ and 12 Å of amorphous HfO₂, with no vacuum. The periodic stack has 14 Å of amorphous In₂O₃ and 12 Å of amorphous HfO₂, with two abrupt interfaces and no hydrogen. Both glasses were melted and quenched together, with walls to keep their cations from mixing, on the learned potential NEP89, and then annealed on the learned potential PET-MAD, while a restraint kept the layers from polarising along the normal. This one was chosen from 8 that r²SCAN relaxed, by their energies, gaps, built-in fields and odd coordinations. r²SCAN aged it by keeping whichever of 420 local disturbances lowered it without ordering the glass further, and relaxed its atoms and its period at a fixed area. It is one model of many possible local structures.", "method": "Plane-wave PAW DFT in our DFT code, with waves that fade out about a cutoff of 510 eV and end at 561, the one k-point (¼, ¼, ¼) and 0.01 eV of Gaussian smearing. A model of springs sketched routes for this step, with its possible partners and the sides from which they meet. A learned potential followed those, and proposed 3 routes. The meta-GGA r²SCAN took a single point at each one's top, and relaxed the ends of each, with all atoms free in a fixed lattice. It ran a climbing-image nudged elastic band of five inner images on 1 of them. The screened hybrid HSE06 then relaxed that route's ends and band again. The values in the double range-separated hybrid HISS are single points on HSE06's structures. A charge's periodic images are removed by this study's own solution of Komsa and Pasquarello's model for layered dielectrics. A band edge is the bulk's in the same functional, lined up by the potential in its layer. Every functional's start, top and end were solved with a search for lower electronic states. This is one step at one site of one model, and another mechanism can be lower. The energies have no vibrations, tunnelling or temperature.", "known_errors": "Against 10 measured activation energies of H₂'s reaction with dangling bonds and of the H's loss, with zero-point terms, HSE06 was 0.35 eV off on average (16% of their size). That missed our marks, but beat predicting no change between like cases. The others' mean misses were: HISS 0.36 eV (17%), r²SCAN 0.39 eV (18%). At the Si and Ge of a channel, its barriers counted from H₂ in the gas were on average 0.33 eV too low (21%), and its energies to free an H atom 0.48 eV too high (18%). Some of the measured barriers count from H₂ dissolved in the oxide, which could move that first error by 0.1 eV (6%) either way. Those are all in Si, SiGe, SiC or SiO₂, and no other material's, passivant's or step's energy was checked. In 162 cases drawn at random, a wider search from another seed found a top over 0.1 eV lower in r²SCAN for 11, by up to 1.05 eV (65% of its barrier). In 124 cases, VASP's r²SCAN barrier on the same structures differed by 0.01 eV on average (0.9%).", "notes": ["In HSE06 an atom over 5 Å away moves by over 0.4 Å between the ends, so the energies may include a change in the stack itself.", "In r²SCAN another route's start, with the reactants placed otherwise, lies 0.24 eV under this one's, so the barrier from there is that much higher.", "In r²SCAN another route's end, with the products placed otherwise, lies 0.05 eV under this one's, so the barrier from there is that much higher.", "The two paths differ in whether In24–O61, In51–O83, Hf138–O215, In19–O125, In51–O61, Hf138–O227 and In38–O126 change, so some of the functionals' spread may come from that."], "conventions": "The reaction energy is the end's less the start's. Each is this route's own local minimum, with the reactants or the products side by side, and their lowest form can lie well under it. Atoms keep their numbers in the clean stack, but for added ones and the site's own H, which follow those, and z runs across the layers. Each near atom is given in one periodic image, so a bond may cross the cell's edge. An IAO charge is an atom's charge in our DFT code's intrinsic atomic orbitals. This thin cell's gap is wider than the bulk's, so it can hold a carrier on atoms that it would leave in a thick layer.", "bonds_in_HSE06": {"broken": ["In24–O61", "In30–H251", "In41–O74", "In51–O83", "In52–H251", "O69–H252", "Hf138–O215"], "formed": ["In19–O125", "In41–O69", "In51–O61", "Hf138–O227", "H251–H252"]}, "barrier_eV": {"HSE06": 1.0, "HISS": 1.16, "r²SCAN": 0.86}, "reverse_barrier_eV": {"HSE06": 0.59, "HISS": 0.72, "r²SCAN": 0.45}, "reaction_energy_eV": {"r²SCAN": 0.41}, "agreement_of_the_functionals": {"spread_of_the_barrier": "0.30 eV, or 30% of HSE06's barrier", "all_give_the_reaction_energy_one_sign": true}, "paths": {"HSE06": {"distance_along_it_angstrom": [0.0, 0.91, 1.82, 2.59, 3.5, 4.25, 5.08], "uncorrected_energy_eV": [0.0, 0.17, 1.0, 0.73, 0.55, 0.5], "lengths_angstrom": {"In4–H251": [2.85, 2.8, 2.67, 2.93, 3.39, 3.62, 3.68], "In19–O125": [2.76, 2.67, 2.62, 2.62, 2.54, 2.48, 2.43], "In24–O61": [2.39, 2.41, 2.45, 2.45, 2.47, 2.81, 3.06], "In30–H251": [2.05, 2.66, 3.19, 3.0, 2.85, 2.85, 2.83], "In34–H251": [3.04, 2.98, 2.84, 2.7, 2.71, 2.73, 2.82], "In41–O69": [3.17, 3.05, 2.82, 2.8, 2.49, 2.37, 2.33], "In41–O74": [2.24, 2.25, 2.31, 2.33, 2.5, 2.65, 2.78], "In51–O61": [3.15, 3.13, 3.09, 3.07, 3.03, 2.62, 2.27], "In51–O83": [2.27, 2.26, 2.3, 2.31, 2.33, 2.54, 2.85], "In52–H251": [2.0, 1.93, 2.29, 2.53, 2.74, 2.91, 2.95], "O69–H252": [0.96, 0.97, 1.36, 2.01, 2.55, 2.82, 2.92], "Hf138–O215": [2.63, 2.78, 2.81, 2.82, 2.87, 2.99, 3.14], "Hf138–O227": [3.21, 3.16, 3.14, 3.13, 3.1, 2.99, 2.81], "H251–H252": [2.62, 1.98, 0.93, 0.76, 0.75, 0.75, 0.75]}}, "r²SCAN": {"distance_along_it_angstrom": [0.0, 0.53, 1.15, 1.77, 2.48, 3.32, 4.05], "uncorrected_energy_eV": [0.0, 0.06, 0.29, 0.86, 0.63, 0.45, 0.4], "lengths_angstrom": {"In4–H251": [2.87, 2.83, 2.8, 2.69, 2.92, 3.35, 3.72], "In30–H251": [2.07, 2.38, 2.88, 3.15, 2.97, 2.85, 2.86], "In34–H251": [3.04, 2.99, 2.96, 2.86, 2.7, 2.69, 2.64], "In38–O126": [2.85, 2.62, 2.51, 2.48, 2.46, 2.43, 2.44], "In41–O69": [3.19, 3.14, 2.89, 2.76, 2.72, 2.45, 2.37], "In41–O74": [2.25, 2.25, 2.3, 2.34, 2.37, 2.52, 2.65], "In52–H251": [1.99, 1.94, 1.95, 2.23, 2.49, 2.69, 2.99], "O69–H252": [0.96, 0.97, 0.99, 1.38, 1.97, 2.48, 2.94], "H251–H252": [2.56, 2.26, 1.64, 0.92, 0.77, 0.76, 0.76]}}}, "hydrogen's_vibrations_in_r²SCAN": {"moving_atoms_with_all_others_held": ["H251", "H252"], "harmonic_modes_per_cm": {"start": [536, 695, 782, 842, 1062, 3633], "top": ["709i", 600, 680, 1269, 1418, 1879], "end": [180, 366, 402, 468, 588, 4133]}, "zero_point_energy_to_add_eV": {"barrier": {"H": -0.106, "D": -0.075}, "reverse_barrier": {"H": -0.018, "D": -0.013}, "reaction_energy": {"H": -0.087, "D": -0.062}}}, "rates": {"about": "Estimates as (kT/h) exp(−barrier/kT), with any zero-point term above, and with no entropy or tunnelling. They are for atoms that already lie as at that end, so the supply of a reactant isn't in them. A barrier under 0.15 eV has none, nor has a path with no top between its ends, or an end that is held or that lies over a dip. The isotope ratio is from the harmonic partition functions of the modes above. An error of 0.1 eV is a factor of 18 at 125 °C, and of 6 at 400 °C.", "forward at 125 °C": {"log10_per_second": {"HSE06": 1.6, "HISS": -0.4, "r²SCAN": 3.4}, "spread_in_decades": 3.8, "rate_over_that_with_D_for_every_moving_H": 2.9}, "forward at 400 °C": {"log10_per_second": {"HSE06": 6.5, "HISS": 5.3, "r²SCAN": 7.5}, "spread_in_decades": 2.2, "rate_over_that_with_D_for_every_moving_H": 2.1}, "reverse at 125 °C": {"log10_per_second": {"HSE06": 5.7, "HISS": 4.0, "r²SCAN": 7.5}, "spread_in_decades": 3.5, "rate_over_that_with_D_for_every_moving_H": 2.2}, "reverse at 400 °C": {"log10_per_second": {"HSE06": 8.9, "HISS": 7.9, "r²SCAN": 9.9}, "spread_in_decades": 2.0, "rate_over_that_with_D_for_every_moving_H": 2.0}}, "electrons_in_HSE06": {"gap of amorphous In₂O₃, eV": 2.04, "start": {"iao_charges": {"H251": -0.22, "H252": 0.37, "In30": 1.16, "In52": 1.12, "In4": 1.22, "In34": 1.23, "O69": -0.71}}, "top": {"iao_charges": {"H251": -0.17, "H252": 0.2, "In30": 1.22, "In52": 1.2, "In4": 1.22, "In34": 1.22, "O69": -0.79}}, "end": {"iao_charges": {"H251": 0.11, "H252": -0.03, "In30": 1.21, "In52": 1.21, "In4": 1.21, "In34": 1.22, "O69": -0.81}}}, "ends_in_HSE06": {"start": [{"atom": "H251", "bonds_angstrom": {"In52": 2.004, "In30": 2.051}, "bond_angles_degrees": [124.6]}, {"atom": "H252", "bonds_angstrom": {"O69": 0.96}}, {"atom": "In30", "bonds_angstrom": {"O217": 2.033, "H251": 2.051, "O173": 2.09, "O128": 2.151, "O70": 2.164}}, {"atom": "In52", "bonds_angstrom": {"H251": 2.004, "O71": 2.132, "O66": 2.155, "O83": 2.185, "O99": 2.2, "O233": 2.268}}, {"atom": "In4", "bonds_angstrom": {"O85": 2.088, "O66": 2.088, "O79": 2.118, "O70": 2.158, "O69": 2.339}}, {"atom": "In34", "bonds_angstrom": {"O226": 2.034, "O88": 2.087, "O217": 2.195, "O85": 2.239, "O194": 2.392}}, {"atom": "O69", "bonds_angstrom": {"H252": 0.96, "In22": 2.093, "In49": 2.242, "In4": 2.339}, "bond_angles_degrees": [91.4, 93.7, 109.0, 114.2, 119.2, 126.1]}], "end": [{"atom": "H251", "bonds_angstrom": {"H252": 0.755}}, {"atom": "H252", "bonds_angstrom": {"H251": 0.755}}, {"atom": "In30", "bonds_angstrom": {"O217": 2.003, "O173": 2.032, "O70": 2.105, "O128": 2.14}, "bond_angles_degrees": [85.7, 101.3, 109.0, 113.2, 116.6, 126.5]}, {"atom": "In52", "bonds_angstrom": {"O71": 2.054, "O66": 2.089, "O99": 2.1, "O83": 2.12, "O233": 2.253}}, {"atom": "In4", "bonds_angstrom": {"O66": 2.091, "O85": 2.109, "O79": 2.118, "O69": 2.216, "O70": 2.239}}, {"atom": "In34", "bonds_angstrom": {"O226": 2.039, "O88": 2.056, "O194": 2.269, "O85": 2.286, "O217": 2.29, "O64": 2.491}}, {"atom": "O69", "bonds_angstrom": {"In22": 2.084, "In49": 2.18, "In4": 2.216, "In41": 2.327}, "bond_angles_degrees": [90.8, 98.0, 102.8, 113.8, 115.7, 132.7]}]}, "near_atoms_in_HSE06_angstrom": {"start": {"H252": [-0.4, 0.23, -0.65], "H251": [1.44, -0.05, 1.19], "O69": [-1.27, 0.65, -0.63], "In4": [-0.72, 1.81, 1.32], "In41": [-0.08, -2.08, -1.73], "O66": [0.85, 2.34, 0.04], "O194": [-1.37, -2.11, -0.02], "In52": [2.39, 0.87, -0.32], "O85": [-1.56, 0.01, 1.96], "O99": [1.76, -0.61, -1.82], "In49": [-2.86, -0.57, 0.37], "In34": [-0.63, -2.01, 2.25], "In22": [-1.65, 1.49, -2.51], "O75": [-0.65, -0.93, -3.37], "O70": [0.64, 2.1, 2.97], "O114": [0.43, 1.91, -3.04], "O58": [1.54, -3.29, -1.29], "In30": [1.81, 0.29, 3.18], "O122": [-1.5, 3.41, -1.6], "O226": [0.87, -3.37, 2.08], "O217": [0.53, -1.13, 3.89], "O79": [-2.33, 3.16, 1.07], "O240": [-3.85, -0.51, -1.4], "O233": [3.32, 2.44, 1.03], "O83": [4.36, -0.07, -0.18], "O128": [3.85, 0.02, 2.55], "O71": [3.44, 2.05, -1.75], "O74": [-1.58, -3.5, -2.59], "O88": [-2.4, -2.06, 3.35], "O54": [-3.66, 1.99, -2.32], "O109": [3.94, -2.88, 0.09], "O64": [-1.73, -4.36, 2.06], "In51": [4.91, -1.55, 1.44], "O125": [0.19, 5.48, -0.72], "In19": [1.72, -4.72, -2.88], "O173": [2.76, 1.09, 4.86], "In5": [4.73, 0.88, 4.36], "O61": [-5.26, -0.96, 4.43], "In24": [-4.85, -0.66, 6.76], "O215": [-4.11, 3.74, -6.38], "Hf138": [4.88, 5.39, -6.04], "O227": [3.58, -4.5, -8.76]}, "top, those over 0.1 Å from the start": {"H252": [0.0, 0.0, 0.0], "H251": [0.73, -0.29, 0.5], "O69": [-1.12, 0.53, -0.57], "In41": [-0.15, -1.89, -1.64], "O194": [-1.47, -2.12, 0.04], "In52": [2.37, 0.96, -0.5], "O85": [-1.65, 0.06, 2.02], "O99": [1.81, -0.54, -1.93], "In49": [-2.85, -0.45, 0.33], "In22": [-1.53, 1.41, -2.43], "O75": [-0.68, -0.81, -3.34], "O114": [0.52, 1.96, -3.03], "O58": [1.46, -3.14, -1.25], "In30": [1.74, 0.34, 3.45], "O83": [4.23, -0.11, -0.2], "O128": [3.65, 0.04, 2.56], "O71": [3.51, 2.11, -1.81], "O54": [-3.57, 1.95, -2.29], "O109": [3.83, -2.92, 0.14], "In51": [4.8, -1.56, 1.48], "In19": [1.65, -4.63, -2.8], "O173": [2.77, 1.14, 5.02], "O215": [-4.03, 3.67, -6.39]}, "end, those over 0.1 Å from the start": {"H252": [1.08, -0.6, 0.92], "H251": [1.59, -1.14, 1.06], "O69": [-1.12, 0.45, -0.68], "In4": [-0.75, 1.7, 1.11], "In41": [-0.13, -1.5, -1.47], "O194": [-1.48, -2.13, 0.08], "In52": [2.42, 1.15, -0.61], "O99": [1.79, -0.4, -1.87], "In49": [-2.86, -0.46, 0.27], "In34": [-0.78, -2.13, 2.23], "In22": [-1.56, 1.48, -2.43], "O75": [-0.66, -0.77, -3.35], "O70": [0.6, 1.99, 2.87], "O114": [0.51, 2.01, -3.05], "O58": [1.4, -2.93, -1.07], "In30": [1.7, 0.3, 3.49], "O226": [0.84, -3.37, 2.2], "O217": [0.42, -1.18, 3.94], "O233": [3.32, 2.57, 0.89], "O83": [4.24, 0.09, -0.36], "O128": [3.58, 0.1, 2.48], "O71": [3.51, 2.31, -1.91], "O74": [-1.77, -3.44, -2.59], "O88": [-2.5, -2.15, 3.36], "O109": [3.91, -2.65, 0.31], "In51": [4.94, -1.57, 1.84], "O125": [0.27, 5.63, -0.8], "In19": [1.55, -4.44, -2.64], "O173": [2.78, 1.07, 5.03], "O61": [-5.39, -1.06, 3.95], "In24": [-4.83, -0.75, 6.94], "O215": [-3.97, 3.62, -6.45], "Hf138": [4.64, 5.63, -6.1], "O227": [3.67, -4.51, -8.59]}}, "run_times": ["r²SCAN relaxation in our DFT code (250 atoms): 114 s on 16 vCPUs (AMD EPYC).", "r²SCAN single point with a search for lower states in our DFT code, 4 runs (250 to 251 atoms): 163 to 391 s each on 32 vCPUs (AMD EPYC, Intel Xeon).", "sketches of the reaction's routes from a model of springs: 3 s on 2 vCPUs (Intel Xeon).", "searches for saddles and their ends with a learned potential, and not DFT (251 atoms): 25 s on one shared H100.", "r²SCAN single point in our DFT code, 3 runs (251 atoms): 63 to 131 s each on 16 vCPUs (AMD EPYC, Intel Xeon).", "r²SCAN relaxation of a reaction's end in our DFT code, 6 runs (251 atoms): 148 to 943 s each on 16 vCPUs (AMD EPYC, Intel Xeon).", "r²SCAN elastic band in our DFT code (251 atoms): 924 s on 32 vCPUs (Intel Xeon).", "HSE06 relaxation in our DFT code (250 atoms): 29 s on one H200.", "HSE06 single point with a search for lower states in our DFT code, 4 runs (250 to 251 atoms): 55 to 56 s each on one H200.", "HSE06 relaxation of a reaction's end in our DFT code, 2 runs (251 atoms): 21 to 28 s each on one H200.", "HSE06 elastic band in our DFT code (251 atoms): 142 s on one H200.", "HISS single point with a search for lower states in our DFT code, 4 runs (250 to 251 atoms): 72 to 87 s each on one H200.", "r²SCAN displacements of hydrogen in our DFT code, 3 runs (251 atoms): 470 to 682 s each on 16 vCPUs (AMD EPYC, Intel Xeon)."]}